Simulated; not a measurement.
{"formula": "C6H12O2", "space_group": "P-1", "property": "point defect", "of": {"defect": "Cl on O's site", "site": ["O", "2i", 0.3732, 0.1954, 0.4923]}, "method": {"name": "r²SCAN+rVV10 supercell at one k-point, searched from several starting structures in PBEsol, relaxed in VASP, given its energies by single points in our DFT code, corrected for its size, and set against HSE06's band edges", "program": "VASP 6.6.1 for the supercells' structures, with our DFT code for their energies, our DFT code for the band edges and the permittivity, and pydefect 0.10.1 for the correction", "known_error": "Twenty donors' levels were 0.15 eV from measured ones on average, but the seven deeper than 0.1 eV were 0.4 off and the worst 1.4; formation energies were 0.5 eV off for Schottky and Frenkel pairs, nearly all in halides, and a like calculation of neutral oxygen vacancies was 0.8 eV off. All those tests but the oxygen vacancies' had VASP's energies for the supercells, and not our DFT code's. The cells weren't relaxed again in our DFT code, which would usually change the energies only slightly. A capture's relaxation and emission peak are more sensitive to that."}, "notes": ["Charges from +1 to −1 were calculated, in a supercell of 120 atoms whose images lie 9.3 Å apart. There, at one mean-value k-point, away from Γ, VASP relaxed eleven defect structures with PBEsol, and then, with r²SCAN+rVV10, the best at each charge that the defect held. A relaxation stops, often at its first step in the second functional, once it is predicted to gain under 4 meV more in the first or 8 meV in the second, and that gain is counted. One that runs out of steps may have up to 50 meV left. The size correction (after Kumagai and Oba) uses a static permittivity of 2.5 to 2.9 by axis. Of two sites it is on the one that is lowest at a charge of +1, by 0.25 eV in PBEsol. Its other charges were started only there, and on another site its levels may differ.", "The remaining notes are on the crystal's structure and ground state.", "In a crystal of molecules, the gap in r²SCAN+rVV10 was typically 35 to 45% narrower than by G₀W₀ in our tests."], "caution": "Some of these results are doubtful; see the notes after them.", "structure": {"cell": {"a": 4.697, "b": 7.407, "c": 9.674, "alpha": 100.47, "beta": 95.2, "gamma": 98.62}, "sites": [["C", "2i", 0.0385, 0.3184, 0.1473], ["C", "2i", 0.0726, 0.5388, 0.7459], ["C", "2i", 0.1604, 0.5754, 0.3672], ["C", "2i", 0.2009, 0.7831, 0.9696], ["C", "2i", 0.2587, 0.064, 0.6949], ["C", "2i", 0.4275, 0.1916, 0.617], ["H", "2i", 0.0715, 0.6615, 0.451], ["H", "2i", 0.1267, 0.8893, 0.0451], ["H", "2i", 0.0375, 0.0189, 0.6427], ["H", "2i", 0.1287, 0.2196, 0.2031], ["H", "2i", 0.1777, 0.4454, 0.8015], ["H", "2i", 0.2404, 0.61, 0.6933], ["H", "2i", 0.2183, 0.3886, 0.1014], ["H", "2i", 0.2626, 0.1288, 0.8057], ["H", "2i", 0.2816, 0.686, 0.0297], ["H", "2i", 0.2912, 0.487, 0.4146], ["H", "2i", 0.3842, 0.8516, 0.9255], ["H", "2i", 0.3632, 0.9411, 0.6905], ["O", "2i", 0.3467, 0.6984, 0.2997], ["O", "2i", 0.3732, 0.1954, 0.4923]], "relaxed_in": "r²SCAN+rVV10", "starting_structure": "a measured one from the Crystallography Open Database"}, "values": {"host_band_gap_eV": 7.12, "stable_charges": [1, 0, -1], "transition_levels": [{"charges": "+1/0", "above_valence_band_eV": 2.82, "below_conduction_band_eV": 4.3}, {"charges": "0/-1", "above_valence_band_eV": 5.42, "below_conduction_band_eV": 1.71}], "formation_energy_with_fermi_level_at_valence_band_top_eV": {"+1": -0.57, "0": 2.25, "-1": 7.67}, "formation_energy_with_fermi_level_in_mid_gap_eV": 2.25, "growth_for_these_energies": {"chemical_potentials_from_elements_at_0_K_eV": {"Cl": -1.5, "O": -2.56}, "in_equilibrium_with": ["the phases into which the crystal would decompose, in its place", "elemental C", "solid CH₄ from the Materials Project", "solid H₂O from the Materials Project", "solid (H₃O)Cl·3H₂O (structure by analogy)"]}, "unpaired_electrons": {"+1": 0, "0": 1, "-1": 0}, "capture_of_a_carrier": {"charge_before": 1, "captures": "electron", "zero_phonon_line_eV": 4.3, "relaxation_energy_eV": 0.79, "mean_phonon_energy_meV": 115, "huang_rhys_factor": null, "classical_barrier_to_nonradiative_capture_eV": 3.93, "emission_peak_if_radiative_eV": 3.52, "emission_width_at_300_K_eV": 0.72}}, "ground_state": {"method": "r²SCAN+rVV10", "program": "our DFT code", "energy_above_hull_meV_per_atom": 97, "magnetic_order": "none"}, "notes_on_the_results": {"notes": ["Aligned by the mean electrostatic potential, HSE06's valence-band top lies 0.86 eV below r²SCAN+rVV10's, and its conduction-band bottom 0.53 eV above r²SCAN+rVV10's, whose gap is 5.73 eV with the supercell's settings. Unless it is said below, a deep level stays put while those edges move, so its depth changes by that edge's shift.", "The formation energies and levels are from single points in our DFT code with r²SCAN+rVV10, at the same k-point, on the structures that VASP relaxed: the perfect cell's and the defect's at charges of +1, 0 and −1. The elements' energies are our DFT code's too, as the chemical potentials are. The structures, the spins, the orbitals that decide which states count and the relaxation that follows a capture are VASP's. So are r²SCAN's own gap and band edges above, and the energy by which the perfect crystal traps a carrier, which therefore compares only roughly with the energies here.", "At a charge of +1, it has 1 C at 1.68 Å, where O had 1 C at 1.22 Å, and lies 0.3 Å off the site. At a charge of 0, with one unpaired electron and 66% of the atoms' spin on one C, it has 1 C at 1.77 Å, where O had 1 C at 1.22 Å, and lies 0.3 Å off the site. At a charge of −1, it has 6 H at 2.32 to 2.72 Å and 1 C at 2.56 Å, where O had 1 C at 1.22 Å and 4 H at 2.41 to 2.54 Å, and lies 0.6 Å off the site, and 3 H atoms have moved 0.8 to 1.1 Å off their sites.", "By these energies the crystal can't form from H₂ and O₂ at 1000 K and 1 bar (−0.71 eV for H and −1.10 eV for O), so, of the growths that its competing phases allow, the one that needs the least of those gases is taken, whether or not it is the best. These energies put the crystal 97 meV per atom above its competing phases of other formulas, so it is taken as level with them, which narrows the chemical potentials' range or fixes them.", "At a charge of +1 the defect can capture an electron from the conduction-band bottom, which frees 4.30 eV. The atoms then move, by 3.1 amu^½ Å in mass-weighted distance, and give 0.79 eV to phonons, so the emission peaks at 3.52 eV. Of that relaxation, 0.10 eV is the correction for the cell's size, mostly for the ions' polarisation beyond it. The motion and its forces are only those within the cell. By the forces that set off that motion, the phonons' mean energy is 115 meV, and so the Huang–Rhys factor is 6.8. That makes the band 0.71 eV wide at half its height in the cold, and 0.72 eV at 300 K. The two states' parabolas cross 3.9 eV up, which is the classical barrier to capture without light. Any error in HSE06's gap passes into these energies. Stiff modes rule the phonons' mean energy, and far softer ones the atoms' motion, so that Huang–Rhys factor can't be trusted. The electron is taken from its band's edge, though by this method it first traps itself in this crystal, by 0.90 eV, which would lower the zero-phonon line by as much. In our tests in GaN, this method's emission peaks were 0.15 to 0.9 eV too low.", "With the Fermi level less than 0.57 eV above the valence-band top its energy is below zero, so it would form until it had pushed the Fermi level back. No growth is in equilibrium with so unstable a crystal. Its own atoms' chemical potentials are on average 0.10 eV higher than those that are used, and one element's may be many times that, which would shift the formation energies, but not the levels. The supercell's shape and volume were held, and the strain around this Cl reaches its images, so the formation energies may be too high or too low.", "Only the nearest neighbours are listed, so longer bonds may be left out. HSE06 often makes so wide a gap too narrow, by a few tenths of an eV or, in the widest, by over 2 eV, so levels may lie further from one edge or both than is given, and one just inside the true gap may be missed. The edges' error also passes into the formation energies of charged states, and of those with a shallow or localised carrier.", "The remaining notes are on the crystal's structure and ground state.", "Its volume ends 8% smaller than in the measured structure from which it began. The calculation leaves out thermal and zero-point expansion.", "Another structure of this formula, a measured one (COD 4502413) in space group P2_1/c, made of separate C₆H₁₂O₂ molecules whose atoms are bonded differently, lies 6 meV per atom below the crystal."]}, "run_times": {"this_property": ["Our DFT code, r²SCAN single point, 2 runs (40 atoms): 5 s (30 k-points) and 6 s (140 k-points) on 16 vCPUs (AMD EPYC).", "Our DFT code, r²SCAN single point with band energies, 3 runs (40 atoms): from 8 s (30 k-points, bands at 138 k-points) to 11 s (72 k-points, bands at 4 k-points) on 16 vCPUs, summing to 27 s.", "Our DFT code, HSE06 single point with band energies (40 atoms, 20 k-points, bands at 4 k-points): 3.4 min on 16 vCPUs (Intel Xeon).", "Our DFT code, r²SCAN DFPT Γ-point phonons, permittivity and Born charges with their ground state (40 atoms, 30 k-points, further k-points of its own for the field's response): 73 s on 16 vCPUs (Intel Xeon).", "pydefect, finite-size charge corrections, 11 runs: 2 to 3 s each on 4 vCPUs (Intel Xeon), summing to 23 s.", "Our DFT code, r²SCAN+rVV10 single point, 4 runs (120 atoms, 1 k-point): from 44 s to 81 s (spin-polarised) on 4 vCPUs (Intel Xeon), summing to 3.7 min.", "Our DFT code, r²SCAN+rVV10 single point with band energies (40 atoms, 72 k-points, bands at 4 k-points): 50 s on 4 vCPUs (Intel Xeon).", "Its runs, timed or not, include those on the perfect crystal, and any on an element, but not those behind its hull of competing phases."]}}